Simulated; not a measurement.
{"formula": "HfZrTiPd4As4", "space_group": "Pm", "property": "electric field gradients and quadrupole couplings", "method": {"name": "r²SCAN", "program": "dft", "known_error": "In our tests on 74 crystals, 83 quadrupole couplings of various elements lay typically 10% from the measured ones, and within 25% four times in five, though small ones can be far off."}, "notes": ["The gradients are for atoms at rest. Vzz is the tensor's principal value of largest size. A coupling is the size of eQVzz/h, for the isotope's tabulated quadrupole moment Q (Stone, IAEA, INDC(NDS)-0833, 2021). A site's number counts its element's sites in the structure's order.", "Spin–orbit coupling is left out, which can move the gradients at and beside Hf. In our tests it moved some heavy elements' by next to nothing, and Bi's in Bi₂Se₃ by over half."], "caution": "Some of these results are doubtful; see the notes after them.", "structure": {"cell": {"a": 6.604, "b": 3.868, "c": 7.627, "beta": 90.72}, "sites": [["Hf", "1a", 0, 0, 0], ["Zr", "1a", 0.4975, 0, 0.1369], ["Ti", "1b", 0.9211, 0.5, 0.6259], ["Pd", "1a", 0.0856, 0, 0.3772], ["Pd", "1a", 0.5985, 0, 0.7524], ["Pd", "1b", 0.3049, 0.5, 0.8736], ["Pd", "1b", 0.82, 0.5, 0.2531], ["As", "1a", 0.1926, 0, 0.6861], ["As", "1a", 0.6913, 0, 0.4448], ["As", "1b", 0.2222, 0.5, 0.1997], ["As", "1b", 0.7155, 0.5, 0.9331]], "relaxed_in": "r²SCAN", "starting_structure": "a calculated one from the Open Quantum Materials Database"}, "values": {"sites": {"Hf": {"Vzz_1e21_V_per_m2": -7.72, "asymmetry": 0.04, "isotope": "177Hf", "quadrupole_coupling_size_MHz": 629, "highest_NQR_line_MHz": 135}, "Zr": {"Vzz_1e21_V_per_m2": -3.37, "asymmetry": 0.01, "isotope": "91Zr", "quadrupole_coupling_size_MHz": 14.3, "highest_NQR_line_MHz": 4.3}, "Ti": {"Vzz_1e21_V_per_m2": 2.62, "asymmetry": 0.84, "isotope": "49Ti", "quadrupole_coupling_size_MHz": 15.7, "highest_NQR_line_MHz": 3.1}, "Pd1": {"Vzz_1e21_V_per_m2": null}, "Pd2": {"Vzz_1e21_V_per_m2": null}, "Pd3": {"Vzz_1e21_V_per_m2": null}, "Pd4": {"Vzz_1e21_V_per_m2": null}, "As1": {"Vzz_1e21_V_per_m2": 3.68, "asymmetry": 0.85, "Vzz_axis": "towards a neighbouring Pd", "isotope": "75As", "quadrupole_coupling_size_MHz": 27.7, "highest_NQR_line_MHz": 15.4}, "As2": {"Vzz_1e21_V_per_m2": -15.1, "asymmetry": 0.59, "Vzz_axis": "towards a neighbouring Zr", "isotope": "75As", "quadrupole_coupling_size_MHz": 113, "highest_NQR_line_MHz": 59.8}, "As3": {"Vzz_1e21_V_per_m2": 11.4, "asymmetry": 0.02, "Vzz_axis": "towards a neighbouring Pd", "isotope": "75As", "quadrupole_coupling_size_MHz": 85.4, "highest_NQR_line_MHz": 42.7}, "As4": {"Vzz_1e21_V_per_m2": 6.39, "asymmetry": 0.13, "Vzz_axis": "at 51° to its shortest bond (to Pd)", "isotope": "75As", "quadrupole_coupling_size_MHz": 48.1, "highest_NQR_line_MHz": 24.1}}}, "ground_state": {"method": "r²SCAN", "program": "dft", "energy_above_hull_meV_per_atom": 27, "magnetic_order": "none"}, "notes_on_the_results": {"notes": ["In 10²¹ V/m², Vzz comes out as −3.38 (asymmetry 0.16) at Pd1, −3.29 (asymmetry 0.35) at Pd2, −1.19 (asymmetry 0.81) at Pd3 and +3.39 (asymmetry 0.20) at Pd4. That isn't given as a value, since it's what is left of large parts that cancel, on which our codes have disagreed.", "By Löwdin's projections, As2's p orbital along the axis of Vzz holds 1.35 electrons, and the two across it 1.21 each on average; As3's p orbital along the axis of Vzz holds 1.20 electrons, and the two across it 1.30 each on average; As4's p orbital along the axis of Vzz holds 1.26 electrons, and the two across it 1.30 each on average. These counts move charge from anions to cations, so they compare only between sites with like neighbours, and to about 0.03 electron. In our tests an imbalance of under 0.2 electron followed the gradient poorly.", "At Hf, Zr and Ti, a coarser mesh of k-points may change the gradient by up to a quarter, or by 0.04 × 10²¹ V/m² where it is small.", "Where the asymmetry is near 1, Vzz's sign and axis say little."]}, "run_times": {"this_property": ["r²SCAN single point with electric field gradients, 2 runs (11 atoms): 19 s (448 k-points) and 99 s (924 k-points) on 16 vCPUs.", "r²SCAN single point (11 atoms, 448 k-points): 71 s on 16 vCPUs (Intel Xeon).", "Together these used 50 vCPU-minutes."]}}